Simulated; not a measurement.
{"material": "amorphous Ta₈₄Ge₉Ti₇ oxide", "family": "optical oxide films and glasses", "design": {"base": "Ta", "second": "Ti", "second_percent": 7, "third": "Ge", "third_percent": 9, "fourth": null, "fourth_percent": 0}, "nominal_atomic_percent": {"Ge": 2.63, "O": 70.76, "Ta": 24.56, "Ti": 2.05}, "method": "One cell of this glass, which learned potentials quenched from the melt and DFT then relaxed. One cell's values scatter about the glass's. Springs kept the hot anions from pairing. So fast a quench leaves more disorder than a real glass has, and the composition may really crystallise or unmix. VASP then calculated the cells in r²SCAN+rVV10 at one k-point, without spin. A cell counts as relaxed if no force is over 0.15 eV/Å. A learned potential proposes how the ions follow a strain or a field, and directions in which it slides are pinned. That can leave one cell's modulus a fifth too high. The moduli are Voigt's averages, an upper bound. Neighbours are counted within 1.32 times the cation's usual distance to its three nearest anions, and their means are over the cations. The mean bond length averages each kind of bond's median. The formation energy is from the elements' crystals and molecules, whose runs had their own cutoff and k-meshes, with no correction. The electrons' responses are plain r²SCAN's. The spectrum is of independent electrons on a finer mesh, with the empty bands raised by HSE06's shift. Tauc's line is fitted where α is 30,000 to 200,000 per cm, and no gap is given where it ends well below the cells' lowest transitions. The index is at 633 nm, from ε∞ in a finite field, with that spectrum's dispersion.", "check_against_measurements": {"summary": "Against measurements on dense films and bulk glasses of oxides and oxynitrides, this method's mean error, and its root-mean-square error in a change, were: density 1% low and 5% (45 cases); Young's modulus 18% low and 21% (29 cases); index 1% high and 3% (34 cases); dielectric constant κ 3% low and 37% (76 cases); Tauc gap 13% low and 23% (31 cases, and 1 with no value). Over amorphous materials of all sorts, they were 1% high and 2% for 50 bond lengths, and 1% high and 13% for 53 coordination numbers. No formation energy or thermal conductivity was compared.", "properties": {"density": {"bar": "met", "least_change_taken_as_resolved": "12%"}, "Young's modulus": {"bar": "missed, with an error in a change of 21% (23% among films), against a bar of 11% and 64% for predicting no change", "least_change_taken_as_resolved": "26%"}, "refractive index": {"bar": "missed, with an error in a change of 4.1% among films, against a bar of 3.5% and 19% for predicting no change", "least_change_taken_as_resolved": "7%"}, "dielectric constant κ": {"bar": "missed, with an error in a change of 37% (45% among films), against a bar of 15% and 90% for predicting no change", "least_change_taken_as_resolved": "57%"}, "Tauc gap": {"bar": "missed, with an error in a change of 23%, against a bar of 9% and 39% for predicting no change", "least_change_taken_as_resolved": "26%"}, "mean bond length": {"bar": "missed, with an error in a change of 2.7% among films, against a bar of 2% and 22% for predicting no change", "least_change_taken_as_resolved": "4%"}, "mean coordination number": {"bar": "missed, with an error in a change of 13% (15% among films), against a bar of 10% and 69% for predicting no change", "least_change_taken_as_resolved": "17%"}}}, "atoms_in_the_cell": {"Ge": 2, "O": 73, "Ta": 26, "Ti": 2}, "density_g_per_cm3": 6.882, "youngs_modulus_gpa": 77.602, "mean_coordination": 5.433, "mean_bond_length_angstrom": 1.936, "formation_energy_ev_per_atom": -2.957, "bulk_modulus_gpa": 68.098, "shear_modulus_gpa": 29.618, "failures": [], "structure_from_the_learned_potential": {"cubic_cell_side_angstrom": 11.441, "positions_angstrom": {"Ge": [[6.879, 2.953, 0.228], [0.001, 10.429, 8.507]], "O": [[4.193, 10.239, 3.965], [7.805, 10.02, 10.556], [10.508, 5.393, 0.519], [1.492, 10.712, 9.444], [0.718, 11.094, 7.048], [2.903, 3.454, 3.27], [9.201, 7.673, 3.155], [9.919, 10.924, 9.023], [6.888, 2.067, 3.733], [10.42, 4.077, 9.335], [6.479, 3.982, 10.311], [2.727, 1.57, 10.224], [6.969, 11.362, 5.623], [8.039, 3.451, 1.467], [5.959, 11.236, 2.409], [2.553, 3.657, 6.822], [7.08, 8.456, 1.318], [0.361, 4.26, 4.942], [7.986, 6.445, 7.566], [2.849, 8.223, 9.825], [0.03, 8.664, 8.473], [3.345, 0.971, 1.64], [11.02, 9.879, 2.287], [0.676, 7.397, 2.075], [7.557, 6.282, 10.899], [5.281, 4.677, 3.43], [5.277, 6.186, 8.469], [1.658, 1.721, 5.189], [9.657, 0.421, 0.136], [3.09, 1.112, 7.691], [10.461, 1.537, 6.254], [11.263, 8.354, 4.518], [10.134, 10.591, 4.936], [6.505, 8.875, 7.421], [7.023, 0.131, 8.529], [5.847, 7.932, 10.351], [2.568, 7.927, 4.187], [11.334, 6.346, 7.924], [0.912, 6.393, 10.371], [0.786, 0.504, 0.912], [9.807, 6.663, 5.685], [7.168, 1.383, 11.047], [2.655, 6.313, 7.807], [4.709, 5.575, 0.287], [1.576, 10.293, 4.664], [9.098, 7.867, 9.434], [4.561, 7.853, 5.803], [5.598, 5.416, 6.152], [5.31, 7.535, 3.319], [9.328, 8.883, 6.758], [5.568, 3.197, 1.433], [2.849, 3.556, 0.736], [10.365, 5.353, 3.176], [9.738, 4.07, 6.724], [8.279, 4.269, 4.446], [2.466, 9.174, 7.14], [1.813, 4.135, 9.695], [8.804, 0.437, 2.655], [2.399, 9.795, 2.096], [3.232, 5.261, 5.269], [4.476, 10.364, 9.092], [7.38, 7.47, 5.098], [0.425, 2.949, 0.193], [3.194, 6.026, 2.504], [7.842, 9.626, 3.875], [0.648, 2.278, 8.263], [4.373, 10.682, 6.539], [11.276, 1.029, 3.404], [9.575, 7.949, 0.595], [7.387, 5.867, 2.521], [8.99, 1.871, 8.89], [4.465, 9.847, 0.505], [4.216, 3.768, 8.509]], "Ta": [[6.204, 10.686, 7.173], [9.96, 4.958, 5.008], [10.578, 0.171, 1.837], [1.093, 8.955, 3.193], [2.025, 1.851, 0.453], [1.415, 7.28, 8.862], [2.506, 2.753, 8.623], [7.157, 7.644, 2.986], [7.28, 0.151, 3.646], [9.725, 7.335, 7.785], [4.063, 10.76, 2.096], [2.045, 3.526, 4.916], [10.414, 6.712, 1.86], [4.033, 4.439, 1.862], [3.367, 9.297, 5.396], [9.461, 8.806, 4.837], [8.007, 8.198, 11.049], [0.145, 4.535, 10.64], [5.874, 5.789, 10.293], [7.03, 3.891, 3.063], [3.983, 5.121, 7.199], [8.465, 0.322, 10.071], [10.28, 2.669, 7.849], [0.154, 0.399, 5.244], [2.872, 10.781, 8.139], [6.466, 7.052, 6.654]], "Ti": [[4.411, 9.005, 10.357], [3.947, 6.549, 4.046]]}}, "structure_relaxed_by_dft": {"cubic_cell_side_angstrom": 11.384, "positions_angstrom": {"Ge": [[6.823, 2.92, 0.244], [11.352, 10.387, 8.482]], "O": [[4.17, 10.169, 3.954], [7.731, 9.94, 10.43], [10.465, 5.348, 0.481], [1.437, 10.698, 9.452], [0.743, 10.997, 7.025], [2.904, 3.429, 3.251], [9.16, 7.638, 3.131], [9.817, 10.91, 8.924], [6.789, 2.112, 3.748], [10.431, 4.163, 9.212], [6.472, 3.917, 10.233], [2.806, 1.558, 10.222], [6.849, 11.291, 5.615], [7.98, 3.445, 1.482], [5.924, 11.23, 2.401], [2.677, 3.541, 6.765], [7.037, 8.469, 1.287], [0.353, 4.192, 4.951], [7.964, 6.384, 7.501], [2.872, 8.328, 9.726], [11.365, 8.626, 8.502], [3.308, 1.007, 1.681], [10.941, 9.809, 2.291], [0.665, 7.321, 2.032], [7.487, 6.201, 10.929], [5.195, 4.752, 3.395], [5.311, 6.16, 8.352], [1.698, 1.661, 5.179], [9.568, 0.373, 0.155], [3.096, 1.026, 7.71], [10.425, 1.506, 6.259], [11.217, 8.297, 4.51], [10.082, 10.541, 4.92], [6.459, 8.841, 7.391], [6.986, 0.204, 8.481], [5.844, 7.856, 10.255], [2.549, 7.864, 4.15], [0.005, 6.355, 7.755], [0.974, 6.394, 10.273], [0.773, 0.455, 0.891], [9.753, 6.635, 5.646], [7.066, 1.327, 11.05], [2.719, 6.256, 7.794], [4.633, 5.516, 0.205], [1.568, 10.213, 4.659], [9.037, 7.733, 9.383], [4.511, 7.752, 5.766], [5.599, 5.369, 6.035], [5.267, 7.57, 3.279], [9.299, 8.85, 6.75], [5.499, 3.219, 1.429], [2.656, 3.613, 0.762], [10.295, 5.282, 3.151], [9.66, 4.034, 6.701], [8.2, 4.255, 4.458], [2.406, 9.023, 7.155], [1.876, 4.112, 9.638], [8.759, 0.489, 2.71], [2.372, 9.758, 2.085], [3.171, 5.238, 5.246], [4.56, 10.337, 9.016], [7.362, 7.477, 5.071], [0.346, 2.862, 0.098], [3.171, 6.043, 2.466], [7.798, 9.587, 3.828], [0.693, 2.291, 8.218], [4.266, 10.576, 6.51], [11.25, 1.035, 3.391], [9.524, 7.903, 0.582], [7.34, 5.88, 2.526], [8.964, 1.929, 8.954], [4.476, 9.827, 0.504], [4.264, 3.742, 8.493]], "Ta": [[6.1, 10.645, 7.2], [9.901, 4.913, 4.992], [10.507, 0.163, 1.844], [1.082, 8.854, 3.155], [1.979, 1.831, 0.465], [1.448, 7.287, 8.752], [2.573, 2.7, 8.604], [7.119, 7.703, 2.973], [7.208, 0.226, 3.674], [9.714, 7.28, 7.719], [4.035, 10.728, 2.103], [2.052, 3.482, 4.898], [10.334, 6.648, 1.832], [3.951, 4.449, 1.804], [3.301, 9.229, 5.374], [9.403, 8.763, 4.82], [7.95, 8.125, 10.964], [0.204, 4.519, 10.558], [5.847, 5.715, 10.193], [6.966, 3.954, 3.049], [4.005, 5.069, 7.123], [8.378, 0.321, 10.021], [10.248, 2.656, 7.833], [0.19, 0.382, 5.221], [2.841, 10.64, 8.17], [6.436, 7.011, 6.622]], "Ti": [[4.456, 8.989, 10.303], [3.997, 6.477, 4.02]]}}, "run_times": ["melt and quench on the learned potential PET-MAD-S 1.6 (with VASP's single points, to correct its pressure), 6 runs (96 to 103 atoms): 4,117 to 9,605 s each on 4 vCPUs (AMD EPYC, Intel Xeon).", "r²SCAN+rVV10 relaxation in VASP, 6 runs (96 to 103 atoms): 1,075 to 14,752 s each on 16 vCPUs (AMD EPYC).", "r²SCAN response to a field in VASP, 4 runs (96 to 99 atoms): 1,300 to 3,611 s each on 16 vCPUs (AMD EPYC, Intel Xeon).", "r²SCAN response to a field in VASP (again, by damped steps, as the Born charges had missed their sum rule), 2 runs (96 to 99 atoms): 3,977 to 4,367 s each on 16 vCPUs (AMD EPYC).", "r²SCAN+rVV10 force constants in VASP, 4 runs (96 to 99 atoms): 875 to 2,023 s each on 16 vCPUs (AMD EPYC, Intel Xeon).", "r²SCAN+rVV10 elastic constants in VASP, 6 runs (96 to 103 atoms): 2,330 to 3,095 s each on 16 vCPUs (AMD EPYC).", "HSE06 levels in VASP, 4 runs (96 to 99 atoms): 185 to 417 s each on 16 vCPUs (AMD EPYC, Intel Xeon).", "r²SCAN optical spectrum in VASP, 4 runs (96 to 99 atoms): 842 to 2,640 s each on 16 vCPUs (AMD EPYC)."]}